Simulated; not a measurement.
{"formula": "Ag2Mg2F7", "space_group": "Fd-3m", "property": "relaxed structure and formation energy", "method": {"name": "r²SCAN", "program": "dft", "known_error": "On oxides and halides in our tests, it missed measured formation enthalpies by 0.07 eV per atom and volumes by 1% on average. Its competing phases and elements may have used any of our builds. Put on one zero, their energies agreed within 0.13 meV per atom in nine of ten, but about one magnetic run in fifty ended in another state."}, "notes": ["The hull is built from a list of measured and predicted phases of these elements, in the same method. Most of those were relaxed by a learned potential and then loosely by DFT, which in a few left the potential's cell as it was.", "In our tests the cohesive energies of 22 transition metals missed by 0.4 eV per atom on average, and a compound carries its elements' errors in proportion.", "The states at the Fermi level are averaged over about 0.1 eV.", "A label such as F1 counts that element's sites, in the structure's order.", "The formation energy is relative to fcc Ag, hcp Mg and F₂ molecules.", "Our list of phases has no other structure of this formula, so none was compared.", "Without a U, r²SCAN can turn an insulating oxide or halide with moments into a metal.", "r²SCAN can give a metal moments that are too large, or that the real one lacks, and can choose the wrong order."], "caution": "Some of these results are doubtful; see the notes after them.", "structure": {"origin_choice": 2, "cell": {"a": 10.264}, "sites": [["Ag", "16c", 0, 0, 0], ["Mg", "16d", 0.5, 0.5, 0.5], ["F", "8a", 0.125, 0.125, 0.125], ["F", "48f", 0.4243, 0.125, 0.125]], "relaxed_in": "r²SCAN", "before_relaxation": {"source": "a calculated one from the Alexandria database", "space_group": "Fd-3m", "origin_choice": 2, "cell": {"a": 10.44}, "sites": [["Ag", "16c", 0, 0, 0], ["Mg", "16d", 0.5, 0.5, 0.5], ["F", "8a", 0.125, 0.125, 0.125], ["F", "48f", 0.425, 0.125, 0.125]]}}, "values": {"formation_energy_eV_per_atom": -2.655, "energy_above_hull_meV_per_atom": 15, "cohesive_energy_eV_per_atom": 4.05, "band_gap_eV": 0.0, "states_at_fermi_level_per_eV_per_atom": 0.22, "unenhanced_sommerfeld_coefficient_mJ_per_K2_per_mol_of_atoms": 0.52, "density_g_per_cm3": 4.88, "volume_Å3_per_atom": 12.29, "magnetic_order": "ferromagnetic", "kind_of_order_is_decided_in_this_method": true, "net_moment_μB_per_formula_unit": 1.0, "dimensions_of_bonding": 3, "is_polar": false, "nearest_neighbours_Å": {"Mg–F": 1.97, "Ag–F": 2.22}, "neighbours": {"Ag": "8 F (2 at 2.22 and 6 at 2.55 Å, the nearest two 180° apart)", "Mg": "6 F at 1.97 Å [MgF₆ octahedron, angles 85 to 95°]", "F1": "4 Ag at 2.22 Å", "F2": "2 Mg at 1.97 Å (134° apart) and 2 Ag at 2.55 Å"}, "shortest_distances_of_other_pairs_Å": {"Ag–Ag": 3.63, "Ag–Mg": 3.63, "Mg–Mg": 3.63}, "lowest_mixture_of_other_formulas": [{"formula": "AgMgF3", "space_group": "R-3c", "share_of_atoms": 0.455, "formation_energy_eV_per_atom": -2.775, "structure_is_from": "the Materials Project"}, {"formula": "AgF2", "space_group": "Pbca", "share_of_atoms": 0.273, "formation_energy_eV_per_atom": -1.328, "structure_is_from": "the Materials Project"}, {"formula": "MgF2", "space_group": "P4_2/mnm", "share_of_atoms": 0.273, "formation_energy_eV_per_atom": -3.835, "structure_is_from": "the Materials Project"}], "energy_above_that_mixture_meV_per_atom": 15}, "notes_on_the_results": {"notes": ["A learned potential took the relaxation's first steps, and DFT finished it. Its relaxation looked for no distortion of lower symmetry, except any that an order of spins or orbitals brings. A separate calculation of its harmonic phonons, in the same method, gave an imaginary mode. That may mean that the crystal would distort at 0 K, but in a metal or a magnet it can also be only an error of that calculation. These values are for the structure as given.", "Through its 8 F, Ag shares edges with 6 Ag and 6 Mg. Through its 6 F, Mg shares edges with 6 Ag, and corners with 6 Mg (Mg–F–Mg 134°).", "The relaxed crystal is itself among the listed phases, one from Alexandria.", "The Ag ions lie on a symmetry axis and, by a rough count from the net moment, may have their d level partly filled, and no run started from a Jahn–Teller distortion that alternates from ion to ion. So r²SCAN could have missed a gap that needs such a distortion, or an order of the orbitals or charges.", "Its Fermi level lies about 0.1 eV below a gap of about 3.1 eV, with 2 holes between them for every 22 atoms."]}, "run_times": {"relaxation_and_ground_state": ["The learned potential PET-MAD, first guess at the structure, which DFT may not use (22 atoms): 8 s on 4 vCPUs (AMD EPYC).", "r²SCAN single point, 11 runs: from 6 s (22 atoms, 5×5×5 k-mesh, light settings) to 5.0 min (44 atoms, 256 k-points, spin-polarised) on 4 vCPUs, summing to 9.2 min.", "r²SCAN relaxation, 2 runs (spin-polarised): 30 s (22 atoms, 5×5×5 k-mesh, 5 steps) and 3.8 min (44 atoms, 32 k-points, 6 steps) on 4 vCPUs (Intel Xeon Platinum 8488C).", "r²SCAN relaxation, 2 runs (44 atoms, spin-polarised): 42 s (72 k-points, 5 steps) and 79 s (108 k-points, 6 steps) on 16 vCPUs (Intel Xeon).", "r²SCAN relaxation (44 atoms, 256 k-points, spin-polarised, 2 steps): 5 s on one H100 GPU.", "r²SCAN single point (44 atoms, 25 k-points, spin-polarised): 15 s on 16 vCPUs (AMD EPYC).", "r²SCAN relaxation (44 atoms, 108 k-points, spin-polarised, 8 steps): 2.3 min on 16 vCPUs (AMD EPYC).", "r²SCAN single point with band energies, 2 runs (22 atoms, 8×8×8 k-mesh, spin-polarised): 44 s (bands at 9 k-points) and 50 s (bands at 47 k-points) on 4 vCPUs (Intel Xeon 6975P-C).", "Together these used 2.2 vCPU-hours and 5 s of an H100."]}}